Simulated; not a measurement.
{"formula": "Sr3Ce2HfAs6", "space_group": "C2/m", "property": "electric field gradients and quadrupole couplings", "method": {"name": "r²SCAN+rVV10", "program": "dft", "known_error": "In our tests on 74 crystals, 83 quadrupole couplings of various elements lay typically 10% from the measured ones, and within 25% four times in five, though small ones can be far off."}, "notes": ["The gradients are for atoms at rest. Vzz is the tensor's principal value of largest size. A coupling is the size of eQVzz/h, for the isotope's tabulated quadrupole moment Q (Stone, IAEA, INDC(NDS)-0833, 2021). A site's number counts its element's sites in the structure's order.", "Spin–orbit coupling is left out, which can move the gradients at and beside Ce and Hf. In our tests it moved some heavy elements' by next to nothing, and Bi's in Bi₂Se₃ by over half.", "The remaining notes are on the crystal's structure and ground state.", "r²SCAN leaves the 4f electron of trivalent Ce at the Fermi level, which can make an insulator a metal. A partly filled 4f shell has several states in r²SCAN, and a calculation can end in one that is up to 0.1 eV per atom above the lowest."], "caution": "The crystal's structure or ground state is in some doubt; see the notes after the results.", "structure": {"cell": {"a": 7.278, "b": 12.61, "c": 7.464, "beta": 109.02}, "sites": [["Sr", "2a", 0, 0, 0], ["Sr", "4g", 0, 0.331, 0], ["Ce", "4h", 0, 0.1663, 0.5], ["Hf", "2d", 0, 0.5, 0.5], ["As", "4i", 0.2535, 0, 0.7174], ["As", "8j", 0.2319, 0.3402, 0.7166]], "relaxed_in": "r²SCAN+rVV10", "starting_structure": "a calculated one from the Alexandria database"}, "values": {"sites": {"Sr1": {"Vzz_1e21_V_per_m2": 2.98, "asymmetry": 0.54, "isotope": "87Sr", "quadrupole_coupling_size_MHz": 22.0, "highest_NQR_line_MHz": 3.57}, "Sr2": {"Vzz_1e21_V_per_m2": -2.02, "asymmetry": 0.55, "isotope": "87Sr", "quadrupole_coupling_size_MHz": 14.9, "highest_NQR_line_MHz": 2.43}, "Ce": {"Vzz_1e21_V_per_m2": null}, "Hf": {"Vzz_1e21_V_per_m2": 0.48, "asymmetry": 0.19, "isotope": "177Hf", "quadrupole_coupling_size_MHz": 39.3, "highest_NQR_line_MHz": 8.39}, "As1": {"Vzz_1e21_V_per_m2": 2.7, "asymmetry": 0.54, "Vzz_axis": "towards a neighbouring Hf", "isotope": "75As", "quadrupole_coupling_size_MHz": 20.3, "highest_NQR_line_MHz": 10.6}, "As2": {"Vzz_1e21_V_per_m2": 2.61, "asymmetry": 0.58, "Vzz_axis": "towards a neighbouring Hf", "isotope": "75As", "quadrupole_coupling_size_MHz": 19.6, "highest_NQR_line_MHz": 10.4}}}, "ground_state": {"method": "r²SCAN+rVV10", "program": "dft", "energy_above_hull_meV_per_atom": 9, "magnetic_order": "none"}, "notes_on_the_results": {"notes": ["In 10²¹ V/m², Vzz comes out as +3.8 (asymmetry 0.02) at Ce. That isn't given as a value, since the f shell may be partly filled, and this calculation can't be relied on for which of its orbitals are filled.", "By Löwdin's projections, As1's p orbital along the axis of Vzz holds 1.31 electrons, and the two across it 1.29 each on average; As2's p orbital along the axis of Vzz holds 1.32 electrons, and the two across it 1.29 each on average. These counts move charge from anions to cations, so they compare only between sites with like neighbours, and to about 0.03 electron. In our tests an imbalance of under 0.2 electron followed the gradient poorly.", "The remaining notes are on the crystal's structure and ground state.", "At its size, the gap in r²SCAN+rVV10 is typically 20 to 40% too narrow, by our tests, and can be under half the real one.", "Its Ce comes out tetravalent, with no moment, which is doubtful in a compound without N, O, F or Cl: in our tests Ce was trivalent in all 30 such compounds that had a gap and a measured structure, though most of their formulas ask for that. So the real crystal, if it exists, may have moments on Ce, and then a narrower gap or none, whatever the method's usual error."]}, "run_times": {"this_property": ["r²SCAN+rVV10 single point with electric field gradients (12 atoms, 5×5×5 k-mesh): 58 s on 16 vCPUs (Intel Xeon).", "r²SCAN+rVV10 single point (12 atoms, 5×5×5 k-mesh): 27 s on 16 vCPUs (Intel Xeon).", "Together these used 23 vCPU-minutes."]}}